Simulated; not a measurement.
{"formula": "BaSrCuGeSi2", "space_group": "Fmmm", "property": "orbital make-up of the electronic states", "method": {"name": "r²SCAN, with Löwdin's projections of the states", "program": "our DFT code", "known_error": "In our tests on 61 crystals, our DFT code and VASP agreed within 0.05 eV on a centre and 1 point on a share nine times in ten, but another choice of orbitals often changes a share by 10 to 60% of itself, and typically moves a centre by 0.1 eV, or by 0.3 for an early metal's d and 0.7 for a metal's p."}, "notes": ["Our DFT code projects the states on free atoms' orbitals, made orthogonal by Löwdin's method, and our own script averages over energy, so counts and shares are approximate.", "A shell's centre is the mean energy of the middle 80% of its filled states, over all its element's atoms, and its marks are the means around their 10% and 90% points. Its count includes its share of the bonds, so a formally empty shell has one too.", "Energies are from the Fermi level, and states are counted down to −12 eV, or −17 for Ba 5p, Ge 4s, Ge 4p and Si 3p. A shell may have gaps between its marks, so its centre is a mean and needn't be a level. Weight in a distant band can pull a mark far out, and the centre too.", "Densities of states are of both spins, and are converged to about 5%, except beside narrow peaks and in dips. Those at the Fermi level are averaged over about 0.1 eV, so beside a steep edge they take in its tail.", "The rest of the states lies in shells that aren't named, such as most elements' outer s, or in no orbital, as between the atoms. Most metals' empty p shells aren't projected on, so their neighbours' counts and shares take in part of that weight.", "The empty d shells of Ba and Sr are projected on for the shares, and not for the counts.", "The d shells of Ba and Sr are wide enough to take in part of the neighbours' states, so their weight at the Fermi level can be too high.", "These states are calculated without spin–orbit coupling, which would split Ba 5p."], "values": {"filled_shells": {"Ba 5p": {"electrons_per_atom": 6.0, "centre_eV": -13.64, "lower_mark_eV": -13.9, "upper_mark_eV": -12.7}, "Cu 3d": {"electrons_per_atom": 9.8, "centre_eV": -3.27, "lower_mark_eV": -3.9, "upper_mark_eV": -2.4}, "Ge 4s": {"electrons_per_atom": 1.5, "centre_eV": -8.64, "lower_mark_eV": -10.6, "upper_mark_eV": -4.1}, "Ge 4p": {"electrons_per_atom": 3.5, "centre_eV": -2.59, "lower_mark_eV": -6.8, "upper_mark_eV": -0.7}, "Si 3p": {"electrons_per_atom": 3.4, "centre_eV": -2.79, "lower_mark_eV": -6.9, "upper_mark_eV": -0.7}}, "states_at_the_fermi_level_per_eV_per_atom": 0.16, "mean_states_per_eV_per_atom_in_ranges_from_the_fermi_level": {"−1.5 to 0 eV": 0.39, "−0.3 to 0 eV": 0.13, "0 to 0.3 eV": 0.27, "0 to 1.5 eV": 0.34}, "shares_at_the_fermi_level_percent": {"Ba 5d": 30, "Si 3p": 28, "Sr 4d": 15, "Ge 4p": 13, "Cu 3d": 3, "Ge 4s": 1, "the rest": 10}, "states_at_the_fermi_level_per_eV_per_atom_of_its_element": {"Ba 5d": 0.29, "Sr 4d": 0.15, "Cu 3d": 0.026, "Ge 4s": 0.008, "Ge 4p": 0.13, "Si 3p": 0.14}}, "structure": {"cell": {"a": 8.327, "b": 9.656, "c": 14.581}, "sites": [["Ba", "8f", 0.25, 0.25, 0.25], ["Sr", "8h", 0, 0.2425, 0], ["Cu", "8i", 0, 0, 0.3396], ["Ge", "8i", 0, 0, 0.165], ["Si", "16n", 0.243, 0, 0.419]], "relaxed_in": "r²SCAN", "starting_structure": "a calculated one from the Open Quantum Materials Database"}, "ground_state": {"method": "r²SCAN", "program": "our DFT code", "energy_above_hull_meV_per_atom": 19, "magnetic_order": "none"}, "notes_on_the_results": {"notes": ["Within 1.5 eV of the Fermi level the density of states, per eV and atom and averaged over about 0.1 eV, is highest (0.67) at −0.80 eV. It stays above half of that from −1.13 to −0.38 eV. Within 1.5 eV of the Fermi level it is lowest (0.11) at −0.10 eV."]}, "run_times": {"this_property": ["Our DFT code, r²SCAN single point with density of states, 2 runs (12 atoms, 6×6×6 k-mesh, 12×12×12 k-mesh for the density of states): 45 to 48 s each on 16 vCPUs (AMD EPYC).", "Of these, the runs added for the analysis of the shells (methods run: r²SCAN) used 12 vCPU-minutes.", "Of these, the runs added for the analysis of the Fermi level (methods run: r²SCAN) used 13 vCPU-minutes.", "A calculation may also rest on runs that weren't added for it."]}}